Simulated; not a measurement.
{"formula": "Ca2SiO4", "space_group": "Pnma", "property": "band gap", "method": {"name": "HSE06, without phonons or spin–orbit coupling, but for the values that name the coupling", "program": "dft"}, "notes": ["HSE06's band edges were sought on its k-mesh, at points where the ground state's bands lie at or near their edges, and where its own levels pointed to a narrower gap. So a place that symmetry doesn't fix is usually taken from those bands, and is only rough.", "Coordinates of k are in the reciprocal axes of the conventional cell."], "structure": {"cell": {"a": 11.208, "b": 6.747, "c": 5.075}, "sites": [["Ca", "4a", 0, 0, 0], ["Ca", "4c", 0.2193, 0.25, 0.4904], ["Si", "4c", 0.4036, 0.25, 0.9272], ["O", "4c", 0.0391, 0.25, 0.7027], ["O", "4c", 0.4073, 0.25, 0.2475], ["O", "8d", 0.1623, 0.5555, 0.297]], "relaxed_in": "r²SCAN", "starting_structure": "a measured one from the Crystallography Open Database"}, "values": {"band_gap_eV": 5.93, "gap_type": "indirect", "valence_top_at": "near k = (0, 0, 0.38)", "conduction_bottom_at": "Γ", "least_direct_gap_eV": 6.06, "least_direct_gap_at": "Γ", "band_gap_with_spin_orbit_eV": 5.93}, "ground_state": {"method": "r²SCAN", "program": "dft", "energy_above_hull_meV_per_atom": 0, "band_gap_eV": 4.8, "magnetic_order": "none"}, "notes_on_the_results": {"notes": ["Spin–orbit coupling doesn't change the gap in r²SCAN on this structure, and so is taken not to change HSE06's."], "on_the_method": {"known_error": "In our tests on crystals other than halides to which it gave 4 to 6 eV, HSE06 missed 14 measured band gaps by 0.4 eV on average, nearly always too narrow, and 28 edges of absorption by as much, either way."}}, "run_times": {"this_property": ["HSE06 single point with band energies (28 atoms, 18 k-points, bands at 2 k-points): 79 s on 16 vCPUs (AMD EPYC).", "r²SCAN+SOC single point with band energies (28 atoms, 24 k-points, with a search for the band edges): 8.8 min on 16 vCPUs (AMD EPYC).", "Together these used 2.7 vCPU-hours.", "Of these, the runs added for a study of the band edges with spin–orbit coupling used 2.3 vCPU-hours."]}}